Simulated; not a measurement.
{"formula": "C5H10Ag2N4S2", "space_group": "P2/c", "property": "refractive index and optical absorption", "method": {"name": "r²SCAN+rVV10 by independent particles, moved to HSE06's gap, without excitons, local fields, phonons or spin–orbit coupling", "program": "dft", "known_error": "In our tests on 54 crystals with direct gaps over 1.2 eV, it missed the refractive index measured below the gap by 3% on average, while Abbe numbers were about a quarter too high, and absorption near the edge was often only half the measured."}, "notes": ["Local fields would lower the index and the absorption most for light polarised perpendicular to its layers. In our tests on four layered semiconductors, that index less the one within the layers was 0.2 to 0.6 too high, so a large birefringence may be half the real one, and a small one many times too small or of the wrong sign.", "Coordinates of k are in the reciprocal axes of the conventional cell.", "The remaining notes are on the crystal's structure and ground state.", "r²SCAN+rVV10 puts Cu's and Ag's filled d levels too high, so such a compound's gap is typically 0.6 to 1.1 eV too narrow, and can close."], "structure": {"cell": {"a": 5.809, "b": 6.371, "c": 14.081, "beta": 92.18}, "sites": [["Ag", "4g", 0.3997, 0.2178, 0.0407], ["C", "2e", 0, 0.365, 0.25], ["C", "4g", 0.1102, 0.2158, 0.5694], ["C", "4g", 0.1735, 0.2351, 0.3084], ["N", "4g", 0.0657, 0.254, 0.9704], ["N", "4g", 0.3249, 0.3689, 0.3692], ["H", "4g", 0.0935, 0.4679, 0.2022], ["H", "4g", 0.0866, 0.1252, 0.3546], ["H", "4g", 0.225, 0.4516, 0.4141], ["H", "4g", 0.2803, 0.1423, 0.2619], ["H", "4g", 0.3997, 0.4813, 0.3292], ["S", "4g", 0.357, 0.1659, 0.6248]], "relaxed_in": "r²SCAN+rVV10", "starting_structure": "a measured one from the Crystallography Open Database"}, "values": {"refractive_index_at_long_wavelengths": 1.85, "electronic_permittivity": 3.41, "refractive_index_at_589_nm": 1.89, "refractive_index_at_589_nm_by_polarisation": {"at 23° from c": 1.75, "along b": 1.78, "at 25° from a": 2.12}, "birefringence_at_long_wavelengths": 0.333, "birefringence_at_589_nm": 0.372, "abbe_number": 27, "onset_of_direct_absorption_at_1_per_μm_eV": 4.74, "onset_above_band_gap_eV": 0.25, "onset_of_direct_absorption_at_10_per_μm_eV": 4.94, "direct_absorption_at_589_nm_per_μm": 0, "efficiency_of_an_ideal_solar_cell_0.5_μm_thick_by_direct_absorption_percent": 0.0}, "ground_state": {"method": "r²SCAN+rVV10", "program": "dft", "energy_above_hull_meV_per_atom": 178, "magnetic_order": "none"}, "notes_on_the_results": {"notes": ["Every transition is moved up by 1.00 eV, which makes the least direct gap 4.69 eV, as in HSE06. The band gap in HSE06 is 4.50 eV, and without phonons nothing is absorbed between the two.", "The transition across r²SCAN+rVV10's least direct gap, at a point near k = (0, 0.42, 0), is weak: its Kane energy 2|p|²/m is 0.22 eV, as a mean over polarisations. The first transition at that point whose mean Kane energy is 1 eV or more lies 0.27 eV higher.", "Some polarisation reaches 1 per μm at 4.70 eV, and at 4.83 eV all of them do, a spread of 0.13 eV. The first polarisation lies at 37° from a and the last along b, 90° apart.", "Up to 12 eV, the mean ε₂, smoothed, has peaks of 4.6 at 5.8 eV and 3.8 at 7.5 eV.", "The onsets share the error of HSE06's gap. In our tests on crystals other than halides to which it gave 4 to 6 eV, HSE06 missed 14 measured band gaps by 0.4 eV on average, nearly always too narrow, and 28 edges of absorption by as much, either way."]}, "run_times": {"this_property": ["HSE06 single point with band energies (46 atoms, 18 k-points, bands at 9 k-points): 57 s on 16 vCPUs (AMD EPYC).", "r²SCAN+rVV10 single point with independent-particle optics, 2 runs (46 atoms, 40 k-points): 27 s (1 k-point for the optics, 73 empty bands) and 4.0 min (120 empty bands) on 16 vCPUs (AMD EPYC).", "Together these used 86 vCPU-minutes."]}}